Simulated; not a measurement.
{"formula": "Sr2MgPd4Sn3", "space_group": "P-4m2", "property": "Bader charges", "method": {"name": "r²SCAN, with Bader's analysis of the density", "program": "our DFT code", "known_error": "In our tests on over 100 crystals, our DFT code's and VASP's mean charges of an element differed by 0.01 e in the median, and by about 0.3 e at most, in perchlorates, where our DFT code's match a calculation with all the electrons."}, "notes": ["Sites are numbered by element in the order of the structure's list, and are given only where an element's atoms differ by 0.05 e or more.", "A Bader charge is not an oxidation state: in a salt it's usually smaller, and in an alloy it also counts how the atoms share the space.", "Our own script averages the atoms' charges, and gives any maximum of the density on a bond between two like atoms of a non-metal or metalloid to those atoms.", "Electrons between the atoms, as in an electride, count as an atom's unless the density has a maximum there.", "The values leave out spin–orbit coupling."], "structure": {"cell": {"a": 4.617, "c": 10.786}, "sites": [["Sr", "2g", 0, 0.5, 0.2578], ["Mg", "1a", 0, 0, 0], ["Pd", "1c", 0.5, 0.5, 0.5], ["Pd", "1d", 0, 0, 0.5], ["Pd", "2g", 0, 0.5, 0.8702], ["Sn", "1b", 0.5, 0.5, 0], ["Sn", "2g", 0, 0.5, 0.6244]], "relaxed_in": "r²SCAN", "starting_structure": "a calculated one from the Alexandria database"}, "values": {"mean_charges_e": {"Sr": 1.42, "Mg": 1.47, "Pd": -1.11, "Sn": 0.04}, "charges_of_unlike_sites_e": {"Pd1": -0.77, "Pd2": -0.77, "Pd3": -1.45, "Sn1": -0.17, "Sn2": 0.15}, "mean_basin_volumes_Å3": {"Sr": 19.7, "Mg": 7.6, "Pd": 26.8, "Sn": 25.2}}, "ground_state": {"method": "r²SCAN", "program": "our DFT code", "energy_above_hull_meV_per_atom": 17, "magnetic_order": "none"}, "run_times": {"this_property": ["Our DFT code, r²SCAN single point with Bader charges (10 atoms, 384 k-points): 46 s on 4 vCPUs (AMD EPYC)."]}}